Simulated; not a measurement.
{"formula": "AuSn4", "space_group": "Ccce", "property": "core-level binding energy in X-ray photoemission", "of": {"line": "Au 4f7/2"}, "method": {"name": "HSE06 without the valence electrons' spin–orbit coupling, with a core electron lifted to the Fermi level on one atom in a supercell of 40 atoms, and the valence electrons relaxed (ΔSCF)", "program": "dft", "known_error": "In our tests without moments, this calculation in HSE06 put 15 measured lines of elements past Ti too low by 0.4 to 2.8 eV, so only differences between one element's crystals should be set against measurements."}, "notes": ["The energies are the calculation's own, with no measured line to set their scale. In the supercell, the DFT code's search for a lower state of the electrons was off. Satellites, vibrations and surfaces are left out.", "The remaining notes are on the crystal's structure and ground state.", "r²SCAN puts grey tin, the reference for Sn, about 0.1 eV per atom too far below white tin, the metal (against the real difference in Mehl et al., arXiv:2010.07168). So a metal's formation energy can be about 0.1 eV too high for each Sn atom, as our fit to measured intermetallics also finds, with a wide scatter. That changes its energy above the hull only where elemental Sn is a competing phase."], "values": {"binding_energy_from_the_fermi_level_eV": 84.07, "counted_from": "the Fermi level"}, "structure": {"origin_choice": 2, "cell": {"a": 6.577, "b": 11.853, "c": 6.538}, "sites": [["Au", "4a", 0, 0.25, 0.25], ["Sn", "16i", 0.1647, 0.1194, 0.5852]], "relaxed_in": "r²SCAN", "starting_structure": "a measured one from the Crystallography Open Database"}, "ground_state": {"method": "r²SCAN", "program": "dft", "energy_above_hull_meV_per_atom": 85, "magnetic_order": "none"}, "notes_on_the_results": {"notes": ["The same calculation in plain r²SCAN gives 85.18 eV. Part of that difference is the core's own, and alike in all of the element's crystals.", "The remaining notes are on the crystal's structure and ground state.", "The crystal's relaxation began in space group Aea2 with 10 atoms in the primitive cell, and ended within 0.03 Å of the higher symmetry of space group Ccce."]}, "run_times": {"this_property": ["HSE06 single point (10 atoms, 128 k-points): 3.5 min on 16 vCPUs (AMD EPYC).", "HSE06 ΔSCF core-level binding energy from a ground state and a spin-polarised core-hole run (40 atoms, 32 k-points): 84 min on 32 vCPUs (Intel Xeon).", "r²SCAN single point (10 atoms, 128 k-points): 14 s on 4 vCPUs (AMD EPYC).", "r²SCAN ΔSCF core-level binding energy from a ground state and a spin-polarised core-hole run (40 atoms, 32 k-points): 3.5 min on 16 vCPUs (AMD EPYC).", "Together these used 46 vCPU-hours."]}}